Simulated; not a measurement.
{"formula": "Na2Ca3Br6Cl2", "space_group": "R-3m", "property": "refractive index and optical absorption", "method": {"name": "r²SCAN+rVV10 by independent particles, moved to HSE06's gap, without excitons, local fields, phonons or spin–orbit coupling", "program": "dft", "known_error": "In our tests on 54 crystals with direct gaps over 1.2 eV, it missed the refractive index measured below the gap by 3% on average, while Abbe numbers were about a quarter too high, and absorption near the edge was often only half the measured."}, "notes": ["The onsets rest on HSE06's gap, which is too narrow in such halides, and leave out excitons, which lower a real edge and so take back part of that error. In our tests on five, that gap lay from 1.5 eV under the measured edge of absorption to 0.3 above it.", "The remaining notes are on the crystal's structure and ground state.", "The gap of a halide in r²SCAN+rVV10 is typically 25 to 35% too narrow, by our tests."], "caution": "Some of these results are doubtful; see the notes after them.", "structure": {"cell": {"a": 8.171, "c": 21.35}, "sites": [["Na", "6c", 0, 0, 0.3386], ["Ca", "9d", 0.5, 0, 0.5], ["Br", "18h", 0.1629, 0.8371, 0.2454], ["Cl", "6c", 0, 0, 0.1014]], "relaxed_in": "r²SCAN+rVV10", "starting_structure": "a calculated one, made by putting other elements into a structure from the Materials Project or the Crystallography Open Database and relaxing it with the learned potential PET-OMat"}, "values": {"refractive_index_at_long_wavelengths": 1.68, "electronic_permittivity": 2.83, "refractive_index_at_589_nm": 1.71, "birefringence_at_long_wavelengths": 0.002, "birefringence_at_589_nm": 0.002, "abbe_number": 37, "onset_of_direct_absorption_at_1_per_μm_eV": 6.04, "onset_above_band_gap_eV": 0.14, "onset_of_direct_absorption_at_10_per_μm_eV": 6.5, "direct_absorption_at_589_nm_per_μm": 0, "efficiency_of_an_ideal_solar_cell_0.5_μm_thick_by_direct_absorption_percent": 0.0}, "ground_state": {"method": "r²SCAN+rVV10", "program": "dft", "energy_above_hull_meV_per_atom": 26, "magnetic_order": "none"}, "notes_on_the_results": {"notes": ["Every transition is moved up by 0.60 eV, which makes the least direct gap 6.03 eV, as in HSE06. The band gap in HSE06 is 5.90 eV, and without phonons nothing is absorbed between the two.", "The transition across r²SCAN+rVV10's least direct gap, at Γ, is allowed: its Kane energy 2|p|²/m is 7.33 eV, as a mean over polarisations (6.9 across c and 8.2 along c). That is summed over the 3 transitions within about 0.03 eV of the lowest.", "The polarisations' onsets lie close together: their spread, from where one reaches 1 per μm to where all do, is 0.02 eV.", "Up to 13 eV, the mean ε₂, smoothed by 0.1 eV, has peaks of 4.3 at 7.4 eV and 4.8 at 9.1 eV.", "Spin–orbit coupling, which is left out, narrows the band gap by 0.10 eV, and may move the onsets by as much."]}, "run_times": {"this_property": ["HSE06 single point with band energies (13 atoms, 16 k-points, bands at 4 k-points): 30 s on 16 vCPUs (Intel Xeon).", "r²SCAN+rVV10 single point with independent-particle optics (13 atoms, 50 k-points, 139 bands, k·p interpolation between the k-points): 88 s on 4 vCPUs (Intel Xeon).", "r²SCAN+rVV10 single point with independent-particle optics (13 atoms, 50 k-points, 1 k-point for the optics, 54 empty bands): 41 s on 4 vCPUs (Intel Xeon).", "Together these used 17 vCPU-minutes."]}}